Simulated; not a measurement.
{"pair": "K–Co", "atomic_numbers": [19, 27], "series": ["Short-range repulsion between K and another atom", "Short-range repulsion between Co and another atom"], "about": "The energy of two neutral atoms as they're pushed together, over that of the separate atoms in the same method. It sets how an ion scatters and slows in plasma etching, sputtering and implantation. Each value is that of the lowest electronic state found with the nuclei at rest. A real collision can be too fast to stay in that state, and can eject electrons, and in a solid the neighbours change the last few eV.", "method": "All-electron calculations in PySCF, spin-unrestricted, with scalar relativity (spin-free X2C), Gaussian nuclei, density fitting and no spin–orbit coupling. The basis is Dyall's uncontracted all-electron triple-zeta one, to which we added even-tempered diffuse functions, and d and f functions in its gaps. It has no counterpoise correction. Of the functionals, r²SCAN is the main one, and only ωB97M-V has a term for dispersion.", "search": "At each distance r²SCAN searched the spins and the numbers of filled σ, π, δ and φ orbitals, in the like double-zeta basis, with real orbitals and the symmetry C2v. It moved one electron at a time, tried the neighbouring distances' configurations and orbitals, and tried opposite spins on the two atoms. The other methods ranked up to twelve of its configurations within 2 eV of its lowest, in that basis. Its own lowest few and each of theirs were then run in the triple-zeta basis, where each method gives its lowest. They all start from r²SCAN's orbitals, so they can miss a state that it puts higher or lacks, as where Hartree–Fock would part the two spins further, or slide into another of the same symmetry. No solution's stability was tested, so one may be a saddle point, and too high. For each free atom, up to eight within 2 eV were run in every method. A d-block atom was also run from every high-spin filling of its s and d orbitals, and of their hybrids. Under about 100 eV, Hartree–Fock then made a like search of its own for the pair, and gives the lower of its two results. MP2 and CCSD(T) weren't run on that search's states.", "correlated_methods": "CCSD(T) is unrestricted MP2 in the triple-zeta basis, plus the difference between CCSD(T) and MP2 in the double-zeta one, without its highest empty orbitals. For the pair it's the lowest over the configurations that are lowest in r²SCAN, ωB97M-V or MP2. A run with an amplitude over 0.6 has broken down, and isn't counted, for the pair or for an atom. CCSD(T) also needs the same Hartree–Fock determinant in both bases. So under 100 eV it isn't given where a jump in the difference between their MP2 correlation energies suggests otherwise, as at about 0.2% of points. MP2 and CCSD(T) correlate the outer 34 of the 46 electrons, and are given only at distances where a gap still lies between those and the rest. In MP2 tests of four heavy pairs that freeze shallow shells, that raised the repulsion by up to 4% at 20 to 110 eV, and by up to 16% at a few eV.", "formulas": "ZBL, Kr–C and Molière aren't calculations of this pair. They're the general screened Coulomb formulas that simulators of sputtering and implantation use, with the last two on Firsov's screening length, as in SDTrimSP's manual (Mutzke et al., report IPP 2019-02).", "numerical_checks": "A sample of 89 pairs was searched again, about twice as widely. Atoms with open d shells are the hardest to search, and there is one such atom in 39 of those pairs, and two in 14. Of the sample's 1845 distances, the second search was over 0.05 eV lower at 5 (at worst by 0.08 eV, for Mg–La at 2.2 Å, or 4% of its energy of 2.11 eV), and the first at 4 (at worst by 0.12 eV, for Br–Zr at 2 Å, or 7.1% of its energy of -1.67 eV). At 24 test geometries of 12 pairs, a much finer grid, exact integrals on the same density, and dropping fewer nearly dependent functions each moved r²SCAN's repulsion by at most 0.004 eV, and at most 0.7%.", "lab_check": "This sort of pair hasn't been checked against measurements, which we have only for pairs of noble gases. Pairs of noble gases missed our check against 26 curves of 14 pairs, which were fitted to the scattering of fast beams between 1954 and 1974, and mostly come from one review (Leonas, Sov. Phys. Usp. 15, 266 (1973)). At the middles of those curves, from 0.4 to 78 eV, r²SCAN's closest approach is off by a mean 5.4% (the mark was 5%, the signed mean is +3.7% and the worst 13%), CCSD(T)'s by 5.4% and the ZBL formula's by 9.7%. In its changes between pairs, of a mean 0.61 Å, r²SCAN is off by 21% (the mark was a third), with the right sign in 219 of the 222 over 0.1 Å.", "doubts": ["CCSD(T) puts the free Co atom's configuration that is lowest in r²SCAN 0.6 eV over another. So the two methods' curves end in unlike atoms, and r²SCAN's last few eV are less sure, as are the formulas' errors against them.", "Some of these results are doubtful; see the notes after them."], "free_atoms_in_r²SCAN": {"K": {"spin": 1, "highest_filled_level_eV": -2.59}, "Co": {"spin": 3, "highest_filled_level_eV": -4.22}}, "energies_eV": [{"distance_Å": 0.2, "r²SCAN": 9680.5, "LDA": 9661.6, "PBE0": 9677.1, "ωB97M-V": 9682.2, "Hartree–Fock": 9689.8, "MP2": 9684.3, "CCSD(T)": 9684.5, "ZBL": 9482.3, "Kr–C": 9589.2, "Molière": 9285.3}, {"distance_Å": 0.25, "r²SCAN": 6023.5, "LDA": 6007.8, "PBE0": 6020.9, "ωB97M-V": 6025.0, "Hartree–Fock": 6032.2, "MP2": 6026.4, "CCSD(T)": 6026.7, "ZBL": 5882.4, "Kr–C": 6023.2, "Molière": 5938.9}, {"distance_Å": 0.3, "r²SCAN": 3886.3, "LDA": 3872.9, "PBE0": 3884.4, "ωB97M-V": 3887.9, "Hartree–Fock": 3894.2, "MP2": 3888.2, "CCSD(T)": 3888.9, "ZBL": 3860.0, "Kr–C": 4002.3, "Molière": 4054.3}, {"distance_Å": 0.35, "r²SCAN": 2600.7, "LDA": 2589.5, "PBE0": 2599.1, "ωB97M-V": 2602.2, "Hartree–Fock": 2606.3, "MP2": 2601.8, "CCSD(T)": 2602.3, "ZBL": 2640.4, "Kr–C": 2767.2, "Molière": 2897.7}, {"distance_Å": 0.4, "r²SCAN": 1813.0, "LDA": 1803.5, "PBE0": 1811.8, "ωB97M-V": 1814.7, "Hartree–Fock": 1818.0, "MP2": 1814.1, "CCSD(T)": 1814.6, "ZBL": 1865.8, "Kr–C": 1971.4, "Molière": 2140.5}, {"distance_Å": 0.45, "r²SCAN": 1314.6, "LDA": 1306.5, "PBE0": 1313.8, "ωB97M-V": 1316.4, "Hartree–Fock": 1319.5, "MP2": 1315.8, "CCSD(T)": 1316.3, "ZBL": 1353.5, "Kr–C": 1438.4, "Molière": 1620.0}, {"distance_Å": 0.5, "r²SCAN": 981.1, "LDA": 974.2, "PBE0": 980.8, "ωB97M-V": 982.8, "Hartree–Fock": 986.8, "MP2": 982.3, "CCSD(T)": 983.0, "ZBL": 1003.2, "Kr–C": 1070.3, "Molière": 1248.5}, {"distance_Å": 0.6, "r²SCAN": 529.8, "LDA": 524.1, "PBE0": 529.8, "ωB97M-V": 531.1, "Hartree–Fock": 536.5, "MP2": 529.4, "CCSD(T)": 531.0, "ZBL": 580.1, "Kr–C": 621.5, "Molière": 770.6}, {"distance_Å": 0.7, "r²SCAN": 287.0, "LDA": 282.4, "PBE0": 287.4, "ωB97M-V": 288.4, "Hartree–Fock": 294.0, "MP2": 286.2, "CCSD(T)": 288.2, "ZBL": 353.3, "Kr–C": 379.4, "Molière": 492.6}, {"distance_Å": 0.8, "r²SCAN": 164.0, "LDA": 160.0, "PBE0": 164.6, "ωB97M-V": 165.5, "Hartree–Fock": 171.8, "MP2": 162.7, "CCSD(T)": 165.2, "ZBL": 223.6, "Kr–C": 240.7, "Molière": 322.4}, {"distance_Å": 0.9, "r²SCAN": 98.7, "LDA": 94.96, "PBE0": 99.28, "ωB97M-V": 100.1, "Hartree–Fock": 107.2, "MP2": 97.0, "CCSD(T)": 99.88, "ZBL": 145.8, "Kr–C": 157.3, "Molière": 214.6}, {"distance_Å": 1.0, "r²SCAN": 61.47, "LDA": 58.02, "PBE0": 62.16, "ωB97M-V": 62.87, "Hartree–Fock": 70.56, "MP2": 59.43, "CCSD(T)": 62.81, "ZBL": 97.37, "Kr–C": 105.2, "Molière": 144.7}, {"distance_Å": 1.1, "r²SCAN": 38.74, "LDA": 35.48, "PBE0": 39.52, "ωB97M-V": 40.13, "Hartree–Fock": 48.34, "MP2": 36.18, "CCSD(T)": 40.15, "ZBL": 66.35, "Kr–C": 71.65, "Molière": 98.57}, {"distance_Å": 1.2, "r²SCAN": 24.27, "LDA": 21.16, "PBE0": 25.11, "ωB97M-V": 25.64, "Hartree–Fock": 34.01, "MP2": 21.19, "CCSD(T)": 25.64, "ZBL": 46.01, "Kr–C": 49.51, "Molière": 67.72}, {"distance_Å": 1.3, "r²SCAN": 15.05, "LDA": 12.09, "PBE0": 15.91, "ωB97M-V": 16.36, "Hartree–Fock": 23.78, "MP2": 11.75, "CCSD(T)": 16.31, "ZBL": 32.41, "Kr–C": 34.6, "Molière": 46.85}, {"distance_Å": 1.4, "r²SCAN": 9.319, "LDA": 6.494, "PBE0": 10.19, "ωB97M-V": 10.56, "Hartree–Fock": 17.13, "MP2": 6.755, "CCSD(T)": 10.52, "ZBL": 23.16, "Kr–C": 24.4, "Molière": 32.61}, {"distance_Å": 1.5, "r²SCAN": 5.897, "LDA": 3.202, "PBE0": 6.726, "ωB97M-V": 7.044, "Hartree–Fock": 12.63, "MP2": 5.11, "CCSD(T)": 7.083, "ZBL": 16.77, "Kr–C": 17.33, "Molière": 22.81}, {"distance_Å": 1.6, "r²SCAN": 3.497, "LDA": 1.385, "PBE0": 4.281, "ωB97M-V": 4.606, "Hartree–Fock": 9.495, "MP2": 3.282, "CCSD(T)": 4.805, "ZBL": 12.29, "Kr–C": 12.39, "Molière": 16.03}, {"distance_Å": 1.8, "r²SCAN": 1.113, "LDA": -0.3, "PBE0": 1.817, "ωB97M-V": 2.03, "Hartree–Fock": 5.898, "MP2": 1.041, "CCSD(T)": 2.117, "ZBL": 6.826, "Kr–C": 6.422, "Molière": 8.003}, {"distance_Å": 2.0, "r²SCAN": 0.054, "LDA": -0.962, "PBE0": 0.612, "ωB97M-V": 0.742, "Hartree–Fock": 4.156, "MP2": 0.577, "CCSD(T)": 0.83, "ZBL": 3.938, "Kr–C": 3.379, "Molière": 4.046}, {"distance_Å": 2.2, "r²SCAN": -0.602, "LDA": -1.294, "PBE0": -0.123, "ωB97M-V": -0.035, "Hartree–Fock": 3.156, "MP2": -0.183, "CCSD(T)": 0.083, "ZBL": 2.346, "Kr–C": 1.798, "Molière": 2.066}, {"distance_Å": 2.4, "r²SCAN": -1.018, "LDA": -1.579, "PBE0": -0.58, "ωB97M-V": -0.515, "Hartree–Fock": 2.12, "MP2": -0.657, "CCSD(T)": -0.38, "ZBL": 1.434, "Kr–C": 0.965, "Molière": 1.064}], "closest_approach": {"about": "The turning point of a head-on collision with that energy in the centre-of-mass frame, by interpolating each method's energies.", "values": [{"energy_eV": 1, "distance_Å": {"r²SCAN": 1.816, "LDA": 1.632, "PBE0": 1.923, "ωB97M-V": 1.951, "MP2": 1.811, "CCSD(T)": 1.966, "ZBL": 2.552, "Kr–C": 2.389, "Molière": 2.419}, "formulas'_errors_in_%_of_r²SCAN's_distance": {"ZBL": 40.6, "Kr–C": 31.6, "Molière": 33.2}, "of_the_methods_but_Hartree–Fock": {"spread_in_%_of_r²SCAN's_distance": 18.4, "against_ZBL": "all stop the atoms closer together"}}, {"energy_eV": 3, "distance_Å": {"r²SCAN": 1.63, "LDA": 1.509, "PBE0": 1.684, "ωB97M-V": 1.706, "Hartree–Fock": 2.23, "MP2": 1.618, "CCSD(T)": 1.717, "ZBL": 2.104, "Kr–C": 2.037, "Molière": 2.089}, "formulas'_errors_in_%_of_r²SCAN's_distance": {"ZBL": 29.1, "Kr–C": 25.0, "Molière": 28.2}, "of_the_methods_but_Hartree–Fock": {"spread_in_%_of_r²SCAN's_distance": 12.8, "against_ZBL": "all stop the atoms closer together"}}, {"energy_eV": 10, "distance_Å": {"r²SCAN": 1.385, "LDA": 1.332, "PBE0": 1.404, "ωB97M-V": 1.413, "Hartree–Fock": 1.581, "MP2": 1.327, "CCSD(T)": 1.412, "ZBL": 1.669, "Kr–C": 1.665, "Molière": 1.735}, "formulas'_errors_in_%_of_r²SCAN's_distance": {"ZBL": 20.5, "Kr–C": 20.2, "Molière": 25.3}, "of_the_methods_but_Hartree–Fock": {"spread_in_%_of_r²SCAN's_distance": 6.2, "against_ZBL": "all stop the atoms closer together"}}, {"energy_eV": 30, "distance_Å": {"r²SCAN": 1.155, "LDA": 1.133, "PBE0": 1.161, "ωB97M-V": 1.165, "Hartree–Fock": 1.235, "MP2": 1.136, "CCSD(T)": 1.165, "ZBL": 1.323, "Kr–C": 1.341, "Molière": 1.423}, "formulas'_errors_in_%_of_r²SCAN's_distance": {"ZBL": 14.5, "Kr–C": 16.1, "Molière": 23.2}, "of_the_methods_but_Hartree–Fock": {"spread_in_%_of_r²SCAN's_distance": 2.8, "against_ZBL": "all stop the atoms closer together"}}, {"energy_eV": 100, "distance_Å": {"r²SCAN": 0.897, "LDA": 0.89, "PBE0": 0.899, "ωB97M-V": 0.9, "Hartree–Fock": 0.916, "MP2": 0.894, "CCSD(T)": 0.9, "ZBL": 0.993, "Kr–C": 1.013, "Molière": 1.096}, "formulas'_errors_in_%_of_r²SCAN's_distance": {"ZBL": 10.7, "Kr–C": 12.9, "Molière": 22.2}, "of_the_methods_but_Hartree–Fock": {"spread_in_%_of_r²SCAN's_distance": 1.2, "against_ZBL": "all stop the atoms closer together"}}, {"energy_eV": 300, "distance_Å": {"r²SCAN": 0.692, "LDA": 0.69, "PBE0": 0.693, "ωB97M-V": 0.693, "Hartree–Fock": 0.696, "MP2": 0.692, "CCSD(T)": 0.693, "ZBL": 0.735, "Kr–C": 0.751, "Molière": 0.817}, "formulas'_errors_in_%_of_r²SCAN's_distance": {"ZBL": 6.1, "Kr–C": 8.4, "Molière": 18.0}, "of_the_methods_but_Hartree–Fock": {"spread_in_%_of_r²SCAN's_distance": 0.5, "against_ZBL": "all stop the atoms closer together"}}, {"energy_eV": 1000, "distance_Å": {"r²SCAN": 0.4968, "LDA": 0.4957, "PBE0": 0.4968, "ωB97M-V": 0.4971, "Hartree–Fock": 0.4978, "MP2": 0.497, "CCSD(T)": 0.4971, "ZBL": 0.501, "Kr–C": 0.512, "Molière": 0.545}, "formulas'_errors_in_%_of_r²SCAN's_distance": {"ZBL": 0.8, "Kr–C": 3.0, "Molière": 9.7}, "of_the_methods_but_Hartree–Fock": {"spread_in_%_of_r²SCAN's_distance": 0.3, "against_ZBL": "all stop the atoms closer together"}}, {"energy_eV": 3000, "distance_Å": {"r²SCAN": 0.3316, "LDA": 0.3311, "PBE0": 0.3316, "ωB97M-V": 0.3317, "Hartree–Fock": 0.3319, "MP2": 0.3317, "CCSD(T)": 0.3317, "ZBL": 0.3327, "Kr–C": 0.3387, "Molière": 0.3446}, "formulas'_errors_in_%_of_r²SCAN's_distance": {"ZBL": 0.3, "Kr–C": 2.1, "Molière": 3.9}, "of_the_methods_but_Hartree–Fock": {"spread_in_%_of_r²SCAN's_distance": 0.2, "against_ZBL": "all stop the atoms closer together"}}]}, "momentum_transfer_cross_section": {"about": "The classical scattering integral of 1 − cos θ over the impact area, at that energy in the centre-of-mass frame, by our own quadrature. A calculated curve counts only where it's positive, so the pair's attraction is left out. The nuclear stopping is the energy that the moving atom loses to one at rest, integrated over the impact area, and so is that area times half its loss in a head-on collision. It's for the elements' mean masses, and leaves out electronic stopping.", "values": [{"energy_eV": 100, "area_Å²": {"r²SCAN": 2.98, "LDA": 2.93, "PBE0": 2.99, "ωB97M-V": 3.0, "MP2": 2.93, "CCSD(T)": 3.0, "ZBL": 3.71, "Kr–C": 3.85, "Molière": 4.46}, "formulas'_errors_in_%_of_r²SCAN's_area": {"ZBL": 24.4, "Kr–C": 29.4, "Molière": 49.7}, "nuclear_stopping": {"K on Co": {"energy_in_the_laboratory_eV": 166, "eV_Å²": {"r²SCAN": 238.0, "ZBL": 296.0}}, "Co on K": {"energy_in_the_laboratory_eV": 251, "eV_Å²": {"r²SCAN": 358.0, "ZBL": 446.0}}}}, {"energy_eV": 300, "area_Å²": {"r²SCAN": 1.8, "LDA": 1.78, "PBE0": 1.8, "ωB97M-V": 1.8, "MP2": 1.79, "CCSD(T)": 1.8, "ZBL": 2.1, "Kr–C": 2.19, "Molière": 2.6}, "formulas'_errors_in_%_of_r²SCAN's_area": {"ZBL": 16.8, "Kr–C": 22.0, "Molière": 44.6}, "nuclear_stopping": {"K on Co": {"energy_in_the_laboratory_eV": 499, "eV_Å²": {"r²SCAN": 430.0, "ZBL": 503.0}}, "Co on K": {"energy_in_the_laboratory_eV": 752, "eV_Å²": {"r²SCAN": 649.0, "ZBL": 757.0}}}}, {"energy_eV": 1000, "area_Å²": {"r²SCAN": 0.974, "LDA": 0.97, "PBE0": 0.973, "ωB97M-V": 0.974, "MP2": 0.975, "CCSD(T)": 0.974, "ZBL": 1.02, "Kr–C": 1.07, "Molière": 1.25}, "formulas'_errors_in_%_of_r²SCAN's_area": {"ZBL": 4.9, "Kr–C": 9.7, "Molière": 27.9}, "nuclear_stopping": {"K on Co": {"energy_in_the_laboratory_eV": 1663, "eV_Å²": {"r²SCAN": 777.0, "ZBL": 815.0}}, "Co on K": {"energy_in_the_laboratory_eV": 2507, "eV_Å²": {"r²SCAN": 1170.0, "ZBL": 1230.0}}}}, {"energy_eV": 3000, "area_Å²": {"r²SCAN": 0.47, "LDA": 0.468, "PBE0": 0.469, "ωB97M-V": 0.47, "MP2": 0.47, "CCSD(T)": 0.47, "ZBL": 0.476, "Kr–C": 0.497, "Molière": 0.54}, "formulas'_errors_in_%_of_r²SCAN's_area": {"ZBL": 1.4, "Kr–C": 5.7, "Molière": 14.9}, "nuclear_stopping": {"K on Co": {"energy_in_the_laboratory_eV": 4990, "eV_Å²": {"r²SCAN": 1120.0, "ZBL": 1140.0}}, "Co on K": {"energy_in_the_laboratory_eV": 7522, "eV_Å²": {"r²SCAN": 1690.0, "ZBL": 1720.0}}}}]}, "electronic_states": {"about": "In r²SCAN. The screening is the energy as a share of the bare nuclei's repulsion. The spin is the excess of electrons with one spin over those with the other, or 2S. Where S² is well over S(S + 1), the determinant mixes several spin states, and its spin needn't be the true ground state's. Other methods' spins are given where their lowest configuration's differs. A dipole is positive if the second atom's end is. The next configuration's energy is over the lowest's, and is given only where one that was run lies within 1 eV. It has to differ in its numbers of σ, π, δ or φ electrons, or of doubly filled orbitals.", "values": [{"distance_Å": 0.2, "screening": 0.262, "electrons": "21 σ, 20 π, 5 δ", "spin": 2, "S²": 2.01, "highest_filled_level_eV": -3.87, "dipole_D": 1.36, "starts_tried": 16}, {"distance_Å": 0.25, "screening": 0.204, "electrons": "20 σ, 22 π, 4 δ", "spin": 2, "S²": 2.0, "highest_filled_level_eV": -3.04, "dipole_D": -4.15, "next_configuration_eV": 0.7, "starts_tried": 16}, {"distance_Å": 0.3, "screening": 0.158, "electrons": "20 σ, 22 π, 4 δ", "spin": 2, "S²": 2.01, "highest_filled_level_eV": -4.02, "dipole_D": -3.8, "starts_tried": 12}, {"distance_Å": 0.35, "screening": 0.123, "electrons": "20 σ, 22 π, 4 δ", "spin": 2, "S²": 2.01, "highest_filled_level_eV": -3.7, "dipole_D": -3.83, "starts_tried": 10}, {"distance_Å": 0.4, "screening": 0.0982, "electrons": "20 σ, 22 π, 4 δ", "spin": 2, "S²": 2.01, "highest_filled_level_eV": -3.43, "dipole_D": -3.88, "starts_tried": 14}, {"distance_Å": 0.45, "screening": 0.0801, "electrons": "20 σ, 22 π, 4 δ", "spin": 2, "S²": 2.01, "highest_filled_level_eV": -3.2, "dipole_D": -3.84, "next_configuration_eV": 0.92, "starts_tried": 15}, {"distance_Å": 0.5, "screening": 0.0664, "electrons": "21 σ, 21 π, 4 δ", "spin": 2, "S²": 2.01, "highest_filled_level_eV": -2.79, "dipole_D": -2.66, "spin_in_other_methods": {"LDA": 0}, "next_configuration_eV": 0.37, "starts_tried": 14}, {"distance_Å": 0.6, "screening": 0.043, "electrons": "22 σ, 20 π, 4 δ", "spin": 0, "S²": 0.0, "highest_filled_level_eV": -4.32, "dipole_D": -3.69, "starts_tried": 7}, {"distance_Å": 0.7, "screening": 0.0272, "electrons": "22 σ, 20 π, 4 δ", "spin": 0, "S²": 0.0, "highest_filled_level_eV": -4.49, "dipole_D": -2.7, "starts_tried": 6}, {"distance_Å": 0.8, "screening": 0.0178, "electrons": "22 σ, 20 π, 4 δ", "spin": 0, "S²": 0.0, "highest_filled_level_eV": -5.09, "dipole_D": -0.33, "starts_tried": 6}, {"distance_Å": 0.9, "screening": 0.012, "electrons": "22 σ, 20 π, 4 δ", "spin": 0, "S²": 0.0, "highest_filled_level_eV": -6.09, "dipole_D": 1.42, "starts_tried": 5}, {"distance_Å": 1.0, "screening": 0.00832, "electrons": "22 σ, 20 π, 4 δ", "spin": 0, "S²": 0.0, "highest_filled_level_eV": -6.35, "dipole_D": 1.91, "starts_tried": 5}, {"distance_Å": 1.1, "screening": 0.00577, "electrons": "22 σ, 20 π, 4 δ", "spin": 0, "S²": 0.0, "highest_filled_level_eV": -5.56, "dipole_D": 1.67, "starts_tried": 10}, {"distance_Å": 1.2, "screening": 0.00394, "electrons": "22 σ, 20 π, 4 δ", "spin": 0, "S²": 0.0, "highest_filled_level_eV": -4.38, "dipole_D": 1.12, "spin_in_other_methods": {"Hartree–Fock": 2}, "starts_tried": 11}, {"distance_Å": 1.3, "screening": 0.00265, "electrons": "22 σ, 20 π, 4 δ", "spin": 0, "S²": 0.0, "highest_filled_level_eV": -3.53, "dipole_D": 0.43, "spin_in_other_methods": {"Hartree–Fock": 2}, "starts_tried": 15}, {"distance_Å": 1.4, "screening": 0.00177, "electrons": "22 σ, 20 π, 4 δ", "spin": 0, "S²": 0.0, "highest_filled_level_eV": -2.94, "dipole_D": -0.33, "spin_in_other_methods": {"Hartree–Fock": 2}, "next_configuration_eV": 0.66, "starts_tried": 15}, {"distance_Å": 1.5, "screening": 0.0012, "electrons": "22 σ, 20 π, 4 δ", "spin": 0, "S²": 0.0, "highest_filled_level_eV": -2.53, "dipole_D": -1.11, "spin_in_other_methods": {"PBE0": 2, "Hartree–Fock": 2}, "next_configuration_eV": 0.05, "starts_tried": 16}, {"distance_Å": 1.6, "screening": 0.000758, "electrons": "23 σ, 20 π, 3 δ", "spin": 2, "S²": 2.03, "highest_filled_level_eV": -3.25, "dipole_D": -4.94, "spin_in_other_methods": {"LDA": 0}, "next_configuration_eV": 0.46, "starts_tried": 16}, {"distance_Å": 1.8, "screening": 0.000271, "electrons": "23 σ, 20 π, 3 δ", "spin": 2, "S²": 2.05, "highest_filled_level_eV": -3.55, "dipole_D": -5.59, "next_configuration_eV": 0.9, "starts_tried": 17}, {"distance_Å": 2.0, "screening": 1.47e-05, "electrons": "23 σ, 20 π, 3 δ", "spin": 2, "S²": 2.05, "highest_filled_level_eV": -3.57, "dipole_D": -6.04, "next_configuration_eV": 0.47, "starts_tried": 17}, {"distance_Å": 2.2, "screening": -0.000179, "electrons": "23 σ, 20 π, 3 δ", "spin": 2, "S²": 2.04, "highest_filled_level_eV": -3.34, "dipole_D": -6.33, "spin_in_other_methods": {"Hartree–Fock": 4}, "next_configuration_eV": 0.25, "starts_tried": 21}, {"distance_Å": 2.4, "screening": -0.000331, "electrons": "23 σ, 20 π, 3 δ", "spin": 2, "S²": 2.04, "highest_filled_level_eV": -2.89, "dipole_D": -6.63, "spin_in_other_methods": {"Hartree–Fock": 4}, "next_configuration_eV": 0.15, "starts_tried": 26}]}, "convergence_with_the_basis": [{"distance_Å": 0.35, "r²SCAN_eV": {"double_zeta": 2635.0, "triple_zeta": 2600.7, "quadruple_zeta": 2598.5}, "triple_over_quadruple_in_%": 0.1}, {"distance_Å": 0.7, "r²SCAN_eV": {"double_zeta": 292.5, "triple_zeta": 287.0, "quadruple_zeta": 286.7}, "triple_over_quadruple_in_%": 0.1}, {"distance_Å": 1.2, "r²SCAN_eV": {"double_zeta": 25.43, "triple_zeta": 24.27, "quadruple_zeta": 24.19}, "triple_over_quadruple_in_%": 0.3}, {"distance_Å": 1.6, "r²SCAN_eV": {"double_zeta": 3.706, "triple_zeta": 3.497, "quadruple_zeta": 3.482}, "triple_over_quadruple_in_%": 0.4}], "against_VASP": {"about": "How close VASP's PAW files can come. These are other runs than those above: r²SCAN without spin and with Fermi smearing of 0.3 eV, for the pair and its atoms, so that both codes treat spin and occupations alike. The values are free energies. VASP had its PBE-made files, a cubic box of 11 Å and the stated cutoff. Its error is against PySCF with all electrons, and includes those of its frozen cores, its overlapping spheres, its cutoff and its box, and that of PySCF's basis. The box's reached 3.5% in tests with Cs, at 3 eV. VASP's error is given as a percentage only where the all-electron repulsion is over 3 eV. A null is a run that didn't converge or finish, as VASP's may not where its spheres overlap far.", "values": [{"distance_Å": 0.8, "all_electrons_eV": 162.6, "VASP_eV": {"K_pv and Co at 400 eV": 159.9, "K_sv and Co_pv at 400 eV": 290.9, "K_sv_GW and Co_sv_GW at 900 eV": 246.4}, "error_in_%": {"K_pv and Co at 400 eV": -1.7, "K_sv and Co_pv at 400 eV": 78.9, "K_sv_GW and Co_sv_GW at 900 eV": 51.5}}, {"distance_Å": 0.9, "all_electrons_eV": 97.27, "VASP_eV": {"K_pv and Co at 400 eV": 105.0, "K_sv and Co_pv at 400 eV": 172.8, "K_sv_GW and Co_sv_GW at 900 eV": 148.4}, "error_in_%": {"K_pv and Co at 400 eV": 7.9, "K_sv and Co_pv at 400 eV": 77.6, "K_sv_GW and Co_sv_GW at 900 eV": 52.6}}, {"distance_Å": 1.0, "all_electrons_eV": 60.05, "VASP_eV": {"K_pv and Co at 400 eV": 69.93, "K_sv and Co_pv at 400 eV": 105.1, "K_sv_GW and Co_sv_GW at 900 eV": 86.86}, "error_in_%": {"K_pv and Co at 400 eV": 16.5, "K_sv and Co_pv at 400 eV": 75.1, "K_sv_GW and Co_sv_GW at 900 eV": 44.6}}, {"distance_Å": 1.1, "all_electrons_eV": 37.31, "VASP_eV": {"K_pv and Co at 400 eV": 47.29, "K_sv and Co_pv at 400 eV": 64.53, "K_sv_GW and Co_sv_GW at 900 eV": 49.66}, "error_in_%": {"K_pv and Co at 400 eV": 26.7, "K_sv and Co_pv at 400 eV": 72.9, "K_sv_GW and Co_sv_GW at 900 eV": 33.1}}, {"distance_Å": 1.2, "all_electrons_eV": 22.83, "VASP_eV": {"K_pv and Co at 400 eV": 31.95, "K_sv and Co_pv at 400 eV": 38.47, "K_sv_GW and Co_sv_GW at 900 eV": 28.08}, "error_in_%": {"K_pv and Co at 400 eV": 40.0, "K_sv and Co_pv at 400 eV": 68.5, "K_sv_GW and Co_sv_GW at 900 eV": 23.0}}, {"distance_Å": 1.3, "all_electrons_eV": 13.56, "VASP_eV": {"K_pv and Co at 400 eV": 21.19, "K_sv and Co_pv at 400 eV": 21.88, "K_sv_GW and Co_sv_GW at 900 eV": 15.68}, "error_in_%": {"K_pv and Co at 400 eV": 56.3, "K_sv and Co_pv at 400 eV": 61.4, "K_sv_GW and Co_sv_GW at 900 eV": 15.6}}, {"distance_Å": 1.4, "all_electrons_eV": 7.75, "VASP_eV": {"K_pv and Co at 400 eV": 13.56, "K_sv and Co_pv at 400 eV": 11.93, "K_sv_GW and Co_sv_GW at 900 eV": 8.537}, "error_in_%": {"K_pv and Co at 400 eV": 74.9, "K_sv and Co_pv at 400 eV": 53.9, "K_sv_GW and Co_sv_GW at 900 eV": 10.2}}, {"distance_Å": 1.5, "all_electrons_eV": 4.214, "VASP_eV": {"K_pv and Co at 400 eV": 8.274, "K_sv and Co_pv at 400 eV": 6.282, "K_sv_GW and Co_sv_GW at 900 eV": 4.48}, "error_in_%": {"K_pv and Co at 400 eV": 96.4, "K_sv and Co_pv at 400 eV": 49.1, "K_sv_GW and Co_sv_GW at 900 eV": 6.3}}, {"distance_Å": 1.6, "all_electrons_eV": 2.133, "VASP_eV": {"K_pv and Co at 400 eV": 4.787, "K_sv and Co_pv at 400 eV": 3.2, "K_sv_GW and Co_sv_GW at 900 eV": 2.227}}, {"distance_Å": 1.8, "all_electrons_eV": 0.278, "VASP_eV": {"K_pv and Co at 400 eV": 1.298, "K_sv and Co_pv at 400 eV": 0.641, "K_sv_GW and Co_sv_GW at 900 eV": 0.319}}, {"distance_Å": 2.0, "all_electrons_eV": -0.377, "VASP_eV": {"K_pv and Co at 400 eV": 0.044, "K_sv and Co_pv at 400 eV": -0.215, "K_sv_GW and Co_sv_GW at 900 eV": -0.333}}]}, "notes_on_the_results": {"doubts": ["At 1.2, 1.3, 1.4, 1.5, 1.6 Å MP2 is over 1.5 eV and over 10% from CCSD(T), so its second order isn't enough there."]}, "run_times": ["a free atom's levels in PySCF, in r²SCAN and then Hartree–Fock, to choose its frozen core, 2 runs (1 atoms): 3 to 7 s each on 16 vCPUs (AMD EPYC).", "all-electron runs of a free atom in PySCF: a search of its configurations in r²SCAN, and then LDA, PBE0, ωB97M-V, Hartree–Fock, MP2 and CCSD(T), 2 runs (1 atoms): 16 to 148 s each on 16 vCPUs (AMD EPYC).", "all-electron runs of the pair at each distance in PySCF: a search of its configurations in r²SCAN, and then LDA, PBE0, ωB97M-V, Hartree–Fock, MP2 and CCSD(T) (2 atoms): 3,452 s on 32 vCPUs (Intel Xeon).", "a search of the pair's configurations, in all-electron Hartree–Fock in PySCF (2 atoms): 592 s on 16 vCPUs (AMD EPYC).", "all-electron runs of a free atom in PySCF, from each high-spin filling of its s and d orbitals: r²SCAN, LDA, PBE0, ωB97M-V, Hartree–Fock, MP2 and CCSD(T) (1 atoms): 153 s on 16 vCPUs (Intel Xeon).", "all-electron r²SCAN single points without spin in PySCF, of the pair and its atoms (2 atoms): 82 s on 16 vCPUs (AMD EPYC)."]}